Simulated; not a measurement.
{"formula": "BeSnN2", "space_group": "I-42d", "property": "orbital make-up of the electronic states", "method": {"name": "r²SCAN, with Löwdin's projections of the states", "program": "our DFT code", "known_error": "In our tests on 61 crystals, our DFT code and VASP agreed within 0.05 eV on a centre and 1 point on a share nine times in ten, but another choice of orbitals often changes a share by 10 to 60% of itself, and typically moves a centre by 0.1 eV, or by 0.3 for an early metal's d and 0.7 for a metal's p."}, "notes": ["Our DFT code projects the states on free atoms' orbitals, made orthogonal by Löwdin's method, and our own script averages over energy, so counts and shares are approximate.", "A shell's centre is the mean energy of the middle 80% of its filled states, over all its element's atoms, and its marks are the means around their 10% and 90% points. Its count includes its share of the bonds, so a formally empty shell has one too.", "What a shell has below the lowest energy that is counted, as in the 2s bands of N, O and F, is left out, so its count can be short.", "Energies are from the valence-band top, and states are counted down to −12 eV, or −17 for Sn 5s. A shell may have gaps between its marks, so its centre is a mean and needn't be a level. Weight in a distant band can pull a mark far out, and the centre too.", "The shares of the highest filled and the lowest empty state are means over any states that are degenerate with them. Those within 0.3 eV can differ, since a flatter band nearby can outweigh that state.", "These states are calculated without spin–orbit coupling, which would split Sn 5p.", "The remaining notes are on the crystal's structure and ground state.", "The gap in r²SCAN is typically 20 to 30% too narrow, by our tests."], "caution": "Some of these results are doubtful; see the notes after them.", "structure": {"cell": {"a": 4.433, "c": 8.963}, "sites": [["Be", "4a", 0, 0, 0], ["Sn", "4b", 0, 0, 0.5], ["N", "8d", 0.1978, 0.25, 0.125]], "relaxed_in": "r²SCAN", "starting_structure": "a calculated one from the Open Quantum Materials Database"}, "values": {"filled_shells": {"Sn 5s": {"electrons_per_atom": 1.0, "centre_eV": -7.56, "lower_mark_eV": -15.3, "upper_mark_eV": -3.6}, "Sn 5p": {"electrons_per_atom": 1.2, "centre_eV": -3.28, "lower_mark_eV": -5.9, "upper_mark_eV": -1.2}, "N 2p": {"electrons_per_atom": 4.2, "centre_eV": -2.71, "lower_mark_eV": -5.8, "upper_mark_eV": -0.8}}, "shares_within_0.3_eV_of_the_valence_band_top_percent": {"N 2p": 92, "Sn 5p": 2, "the rest": 5}, "shares_within_0.3_eV_of_the_conduction_band_bottom_percent": {"N 2p": 31, "Sn 5s": 24, "Sn 5p": 2, "the rest": 44}, "shares_of_the_highest_filled_state_percent": {"N 2p": 94, "Sn 5p": 2, "the rest": 4}, "shares_of_the_lowest_empty_state_percent": {"Sn 5s": 27, "N 2p": 25, "the rest": 48}}, "ground_state": {"method": "r²SCAN", "program": "our DFT code", "energy_above_hull_meV_per_atom": 85, "magnetic_order": "none"}, "notes_on_the_results": {"notes": ["The rest of the states lies in shells that aren't named, such as most elements' outer s, or in no orbital, as between the atoms. At the conduction-band bottom it is so large that the named shells are a poor description.", "The remaining notes are on the crystal's structure and ground state.", "Another structure of this formula, one built by analogy with a form of BeSiN₂, in space group Pna2_1, lies 28 meV per atom below the crystal."]}, "run_times": {"this_property": ["Our DFT code, r²SCAN single point with density of states (8 atoms, 7×7×7 k-mesh, 14×14×14 k-mesh for the density of states): 11 s on 16 vCPUs (AMD EPYC)."]}}